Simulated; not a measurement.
{"formula": "NiSnF6", "space_group": "R-3", "property": "refractive index and optical absorption", "method": {"name": "r²SCAN+U by independent particles, moved to HSE06's gap, without excitons, local fields, phonons or spin–orbit coupling", "program": "dft", "known_error": "We have no test on magnets, and in our tests on 54 other crystals with direct gaps over 1.2 eV, it missed the refractive index measured below the gap by 3% on average."}, "notes": ["In a magnet one shift for all transitions is crude, and those within an ion's own shell, which colour many such crystals, are missing.", "The onsets share the error of HSE06's gap. In our tests on 44 magnetic insulators of 3d metals, HSE06 missed the measured gap, mostly an edge of absorption, by 0.7 eV on average, and was usually too wide.", "The remaining notes are on the crystal's structure and ground state.", "In our tests on five chlorides and bromides, the gap in r²SCAN with a U was up to 1.5 eV too narrow. We have tested no fluoride, whose gap may be several eV too narrow.", "r²SCAN+U can choose the wrong magnetic order, or give one to a crystal that really has none."], "values": {"refractive_index_at_long_wavelengths": 1.5, "electronic_permittivity": 2.26, "refractive_index_at_589_nm": 1.51, "refractive_index_at_589_nm_by_polarisation": {"across c": 1.51, "along c": 1.52}, "birefringence_at_long_wavelengths": 0.003, "birefringence_at_589_nm": 0.003, "abbe_number": 65, "onset_of_direct_absorption_at_1_per_μm_eV": 6.06, "onset_above_band_gap_eV": 0.64, "onset_of_direct_absorption_at_10_per_μm_eV": 7.1, "direct_absorption_at_589_nm_per_μm": 0, "efficiency_of_an_ideal_solar_cell_0.5_μm_thick_by_direct_absorption_percent": 0.0}, "structure": {"cell": {"a": 5.085, "c": 13.86}, "sites": [["Ni", "3a", 0, 0, 0], ["Sn", "3b", 0, 0, 0.5], ["F", "18f", 0.002, 0.3673, 0.2492]], "relaxed_in": "r²SCAN+U (U = 2.4 eV on Ni)", "starting_structure": "a calculated one from the Materials Project"}, "ground_state": {"method": "r²SCAN+U", "program": "dft", "energy_above_hull_meV_per_atom": 0, "magnetic_order": "antiferromagnetic"}, "notes_on_the_results": {"notes": ["Every transition is moved up by 0.90 eV, which makes the least direct gap 5.43 eV, as in HSE06. That is also its band gap, to within 0.02 eV.", "The transition across r²SCAN+U's least direct gap is forbidden or nearly so: its Kane energy 2|p|²/m is under 0.01 eV. The first transition at that point whose mean Kane energy is 1 eV or more lies 1.63 eV higher.", "Direct absorption that is under 1 per μm, but can still matter in a thick piece, begins at the least direct gap of 5.43 eV.", "The polarisations' onsets lie close together: their spread, from where one reaches 1 per μm to where all do, is 0.04 eV.", "Up to 12 eV, the mean ε₂, smoothed, has peaks of 1.7 at 8.0 eV, 1.2 at 9.5 eV and 1.1 at 10.6 eV."]}, "run_times": {"this_property": ["HSE06 single point (16 atoms, 32 k-points, spin-polarised): 41 s on 16 vCPUs (AMD EPYC).", "r²SCAN+U single point with independent-particle optics, 2 runs (16 atoms, 256 k-points, spin-polarised): 17 s (1 k-point for the optics, 40 empty bands) and 7.0 min (56 empty bands) on 16 vCPUs (AMD EPYC).", "Together these used 2.1 vCPU-hours."]}}